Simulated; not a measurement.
{"formula": "LaSbO4", "space_group": "P2_1/c", "property": "point defect", "of": {"defect": "N on O's site", "site": ["O", "4e", 0.2563, 0.5638, 0.4722]}, "method": {"name": "r²SCAN supercell at one k-point, searched from several starting structures in PBEsol, corrected for its size, and set against HSE06's band edges", "program": "VASP 6.6.1, with our DFT code for the band edges and the permittivity, and pydefect 0.10.1 for the correction", "known_error": "Twenty-four acceptors' levels were 0.26 eV from measured ones on average, and mostly too deep; formation energies were 0.5 eV off for Schottky and Frenkel pairs, nearly all in halides, and a like calculation of neutral oxygen vacancies was 0.8 eV off."}, "notes": ["N₂ and O₂ are taken as no richer than at 1000 K and 1 bar, and all else is at 0 K.", "The remaining notes are on the crystal's structure and ground state.", "The gap in r²SCAN is typically 20 to 30% too narrow, by our tests."], "caution": "Some of these results are doubtful; see the notes after them.", "structure": {"cell": {"a": 5.421, "b": 5.095, "c": 13.672, "beta": 109.52}, "sites": [["La", "4e", 0.1553, 0.1994, 0.1638], ["Sb", "4e", 0.4189, 0.2485, 0.4306], ["O", "4e", 0.0877, 0.1244, 0.333], ["O", "4e", 0.2563, 0.5638, 0.4722], ["O", "4e", 0.3632, 0.0714, 0.5552], ["O", "4e", 0.4948, 0.1045, 0.8136]], "relaxed_in": "r²SCAN", "starting_structure": "a calculated one from the Materials Project"}, "values": {"host_band_gap_eV": 4.96, "stable_charges": [1, 0, -1], "transition_levels": [{"charges": "+1/0", "above_valence_band_eV": 0.23, "below_conduction_band_eV": 4.73}, {"charges": "0/-1", "above_valence_band_eV": 2.08, "below_conduction_band_eV": 2.88}], "formation_energy_with_fermi_level_at_valence_band_top_eV": {"+1": 3.49, "0": 3.72, "-1": 5.8}, "formation_energy_with_fermi_level_in_mid_gap_eV": 3.32, "growth_for_these_energies": {"favours_the_defect": "most", "chemical_potentials_from_elements_at_0_K_eV": {"N": -1.03, "O": -2.16}, "in_equilibrium_with": ["N₂ gas at 1000 K and 1 bar", "solid La₃SbO₇ from the Materials Project", "solid La₃Sb₅O₁₂ from the Materials Project"]}, "unpaired_electrons": {"+1": 0, "0": 1, "-1": 0}, "capture_of_a_carrier": {"charge_before": 0, "captures": "electron", "zero_phonon_line_eV": 2.88, "relaxation_energy_eV": 1.21, "mean_phonon_energy_meV": 53, "huang_rhys_factor": 22.7, "classical_barrier_to_nonradiative_capture_eV": 0.57, "emission_peak_if_radiative_eV": 1.67, "emission_width_at_300_K_eV": 0.68}}, "ground_state": {"method": "r²SCAN", "program": "our DFT code", "energy_above_hull_meV_per_atom": 0, "magnetic_order": "none"}, "notes_on_the_results": {"notes": ["Charges from +1 to −1 were calculated, in a supercell of 96 atoms whose images lie 10.8 Å apart. There, at one mean-value k-point, away from Γ, VASP relaxed ten defect structures with PBEsol, and then, with r²SCAN, the best at each charge that the defect held. A relaxation stops, often at its first step in the second functional, once it is predicted to gain under 4 meV more in the first or 8 meV in the second, and that gain is counted. One that runs out of steps may have up to 50 meV left. The size correction (after Kumagai and Oba) uses a static permittivity of 12.4 to 18.3 by axis. Of three sites it is on the one that is lowest at a charge of −1, by 0.03 and 0.56 eV in PBEsol. Its other charges were started only there, and on another site its levels may differ. Of the four sites that O has, only three were calculated.", "Aligned by the mean electrostatic potential, HSE06's valence-band top lies 0.78 eV below r²SCAN's, and its conduction-band bottom 0.34 eV above r²SCAN's, whose gap is 3.84 eV with the supercell's settings. These values leave out spin–orbit coupling, which hardly changes the ground state's gap. Unless it is said below, a deep level stays put while those edges move, so its depth changes by that edge's shift.", "At a charge of −1, it has 2 Sb at 2.01 Å and 1 La at 2.44 Å, where O had 2 Sb at 2.00 to 2.05 Å and 1 La at 2.48 Å. At a charge of 0, with one unpaired electron and 77% of the atoms' spin on one N, it has 2 Sb at 2.08 Å and 1 La at 2.54 Å, where O had 2 Sb at 2.00 to 2.05 Å and 1 La at 2.48 Å. At a charge of +1, it has 2 Sb at 2.08 Å and 1 La at 2.52 Å, where O had 2 Sb at 2.00 to 2.05 Å and 1 La at 2.48 Å.", "At a charge of 0 the defect can capture an electron from the conduction-band bottom, which frees 2.88 eV. The atoms then move, by 3.6 amu^½ Å in mass-weighted distance, and give 1.21 eV to phonons, so the emission peaks at 1.67 eV. Of that relaxation, 0.35 eV is the correction for the cell's size, mostly for the ions' polarisation beyond it. The motion and its forces are only those within the cell. By the forces that set off that motion, the phonons' mean energy is 53 meV, and so the Huang–Rhys factor is 23. That makes the band 0.60 eV wide at half its height in the cold, and 0.68 eV at 300 K. The two states' parabolas cross 0.57 eV up, which is the classical barrier to capture without light. Any error in HSE06's gap passes into these energies. Stiff modes rule the phonons' mean energy, so the Huang–Rhys factor is a lower bound. The electron is taken from its band's edge, though by this method it first traps itself in this crystal, by 0.42 eV, which would lower the zero-phonon line by as much. In our tests in GaN, this method's emission peaks were 0.15 to 0.9 eV too low.", "The level (+1/0) lies inside r²SCAN's own valence band, and would leave the gap if it moved with that edge to HSE06's. By this method, the last hole at a charge of +1 is bound hardly more deeply, if at all, than one that traps itself in the perfect crystal, which gains 0.83 eV with its self-interaction avoided. So it may belong or pass to the host, and that charge may not be stable. Only the nearest neighbours are listed, so longer bonds may be left out. HSE06 often makes so wide a gap too narrow, by a few tenths of an eV or, in the widest, by over 2 eV, so levels may lie further from one edge or both than is given, and one just inside the true gap may be missed. The edges' error also passes into the formation energies of charged states, and of those with a shallow or localised carrier.", "The remaining notes are on the crystal's structure and ground state.", "Only estimates put some other structures of this formula higher, so one may still be lower. They rest partly on a stored DFT result in ABINIT's r²SCAN, shifted by a fit to the scale of our DFT code's r²SCAN, and partly on a structure that a learned potential relaxed, and DFT didn't."]}, "run_times": {"this_property": ["Our DFT code, r²SCAN single point (24 atoms, 32 k-points): 17 s on 4 vCPUs (AMD EPYC).", "Our DFT code, HSE06 single point (24 atoms, 18 k-points): 1.7 min on 16 vCPUs (AMD EPYC).", "Our DFT code, r²SCAN single point with band energies (24 atoms, 60 k-points, bands at 4 k-points): 11 s on 16 vCPUs (AMD EPYC).", "Our DFT code, r²SCAN DFPT Γ-point phonons, permittivity and Born charges with their ground state (24 atoms, 32 k-points, further k-points of its own for the field's response): 80 s on 16 vCPUs (AMD EPYC).", "pydefect, finite-size charge corrections, 12 runs: 2 to 3 s each on 4 vCPUs (AMD EPYC), summing to 30 s.", "Its runs, timed or not, include those on the perfect crystal, and any on an element, but not those behind its hull of competing phases."]}}